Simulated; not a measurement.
{"material": "P6₃/mmc Ti₃SiC₂(0001) on Cmcm HfGe₂(010)", "family": "joints between two conductors", "design": {"substrate": "HfGe2", "film": "Ti3SiC2", "fit": 1}, "method": "One abrupt interface between two stoichiometric slabs in vacuum, at 0 K, with the film strained to the substrate. Indices are on the axes of each space group's standard setting. Each crystal was relaxed beforehand in r²SCAN+rVV10 in VASP. The learned potential PET-MAD ranked its faces and endings, and with D3 chose the arrangement, and but for magnetic metals and some other magnets set the film's thinning and inner displacements and each slab's far face, which DFT holds as they are. r²SCAN+rVV10 in our DFT code (PAW, 480 eV, dipole correction) relaxed up to 6 Å on each side of the interface, and the same atoms of each slab alone, for up to three pairs of endings. The values are those of the pair with the highest work of separation less the cost of its two cuts, which is the potential's less what the bare slabs gain in DFT.", "check_against_measurements": {"summary": "The works were compared with published values for 30 pairs. The 6 pairs of solid elements, whose values rest on estimated surface energies, were 0.27 J/m² off (root mean square), but the 24 of a metal on a carbide, nitride or boride, mostly measured as liquid drops and then raised by 28% (the median by which the solid metals' calculated surface energies exceed their liquids' measured surface tensions), were 1.3 J/m² too high on average, and their differences hardly beat predicting none (1.15 against 1.26 J/m²). The work functions of 41 faces, nearly all of elements, were 0.31 eV off, and 0.11 eV too low on average. Works between other compounds, and the distance, are unchecked. About a fifth of the library was added after this comparison: most of its magnets, ordered alloys and semimetals, every crystal of over 24 atoms, and those with Pr, Nd or a noble gas.", "properties": {"work of separation": {"bar": "missed, with an error in a change of 1.18 J/m², against a bar of 0.45 and 1.44 for predicting no change", "least_change_taken_as_resolved": "1.45 J/m²"}, "contact potential": {"bar": "missed, with an error in a change of 0.41 eV, against a bar of 0.30 and 0.82 for predicting no change", "least_change_taken_as_resolved": "0.45 eV"}}}, "warnings": ["Nothing tests how far the two crystals would react in time, or whether this interface could be grown. Other faces, endings or oxygen contents can give very different values."], "substrate": {"formula": "HfGe2", "space_group": "Cmcm", "lattice_lengths_A": [3.78, 14.938, 3.733], "face": "(010)", "cells_in_the_ending": 1, "outer_planes_before_relaxing": "Ge₂, Hf at 2.2 Å, Ge at 2.9 Å", "on_the_relaxed_bare_face": "each element's outermost atom lies at a depth of 0.0 Å for Ge and 2.4 Å for Hf", "bare_work_function_eV": 5.29}, "film": {"formula": "Ti3SiC2", "space_group": "P6_3/mmc", "lattice_lengths_A": [3.066, 3.066, 17.651], "face": "(0001)", "cells_in_the_ending": 1, "outer_planes_before_relaxing": "Ti, C at 1.1 Å, Ti at 2.4 Å", "on_the_relaxed_bare_face": "each element's outermost atom lies at a depth of 0.0 Å for Ti, 1.0 Å for C and 6.7 Å for Si", "note": "The lattice lengths are the unstrained crystal's, and the bare levels the strained film's.", "bare_work_function_eV": 4.75}, "fit": "5 cells of Ti₃SiC₂(0001) on 3 of HfGe₂(010), with [1-100] along [101], in 42.3 Å² and 96 atoms; the film is strained by +4.0% and −0.1% in the plane and −1.4% along its normal", "values": {"work_of_separation_J_per_m2": 4.55, "shortest_distance_across_A": 2.62, "contact_potential_eV": -0.54}, "standard_errors": {}, "definitions": {"work_of_separation_J_per_m2": "The energy to part the interface into two relaxed slabs, with the film still strained.", "shortest_distance_across_A": "The shortest distance between an atom of the substrate and one of the film.", "contact_potential_eV": "The film's work function less the substrate's, on the bare faces that join."}, "search": ["the learned potential PET-MAD, with D3's dispersion, relaxed 32 placings of 4 pairs of endings, and has a work of separation of 4.71 J/m² for this one", "HfGe₂ ends, before relaxing and in one cell of its face, in Ge₂, Hf at 2.2 Å, Ge at 2.9 Å", "Ti₃SiC₂ ends, before relaxing and in one cell of its face, in Ti, C at 1.1 Å, Ti at 2.4 Å"], "other_endings": ["in the same DFT with HfGe₂ ending in Hf, Ge at 0.7 Å, Ge at 2.5 Å, which ranks 0.88 J/m² behind: contact potential +0.88 eV and work of separation 3.64 J/m², with a bare work function of 3.87 eV for HfGe₂ and Ti–Ge nearest across (its joined cell's furthest atom, of Ge, moved 1.09 Å)", "in the same DFT with HfGe₂ ending in Hf, Ge at 0.7 Å, Ge at 2.5 Å and Ti₃SiC₂ ending in Si, Ti at 2.0 Å, which ranks 0.97 J/m² behind: contact potential +1.18 eV and work of separation 3.24 J/m², with a bare work function of 3.87 eV for HfGe₂, a bare work function of 5.05 eV for Ti₃SiC₂ and Si–Hf nearest across (its joined cell's furthest atom, of Si, moved 1.39 Å; less sure, for a rearranged joined cell and a rearranged bare slab)"], "bonding": "shortest distance across 2.62 Å (Ti–Ge, the film's atom first); contacts within 1.17 times their covalent radii and 0.7 Å of both atoms' shortest: Ti–Ge 37.8 per nm² at 2.62–3.21 Å", "structure": {"cell_A": [[3.733, 3.78, 0.0], [-7.466, 3.78, 0.0], [0.0, 0.0, 44.8]], "symbols": "Hf Ge Ge Hf Ge Ge Hf Ge Ge Hf Ge Ge Hf Ge Ge Hf Ge Ge Hf Ge Ge Hf Ge Ge Hf Ge Ge Hf Ge Ge Hf Ge Ge Hf Ge Ge Si Ti C Ti C Ti Si Ti C Ti C Ti Si Ti C Ti C Ti Si Ti C Ti C Ti Si Ti C Ti C Ti Si Ti C Ti C Ti Si Ti C Ti C Ti Si Ti C Ti C Ti Si Ti C Ti C Ti Si Ti C Ti C Ti", "substrate_atoms": 36, "positions_from_the_learned_potential_A": [[-4.67, 3.78, 7.45], [-2.8, 5.67, 7.29], [-0.93, 5.67, 9.42], [-6.53, 3.78, 10.14], [-2.8, 5.67, 12.27], [-4.67, 3.78, 12.28], [-0.93, 5.67, 14.43], [-6.53, 3.78, 15.13], [-0.93, 3.78, 16.88], [-2.79, 5.68, 17.65], [-6.59, 3.8, 19.81], [-0.9, 5.62, 19.81], [2.8, 3.78, 7.45], [0.93, 1.89, 7.29], [-4.67, 5.67, 9.42], [0.93, 3.78, 10.14], [0.93, 1.89, 12.27], [2.8, 3.78, 12.28], [-4.67, 5.67, 14.43], [0.93, 3.78, 15.13], [-4.66, 3.79, 16.9], [0.94, 1.89, 17.56], [0.95, 3.75, 19.7], [-4.67, 5.69, 19.74], [-0.94, 3.78, 7.45], [-2.8, 1.89, 7.29], [-0.93, 1.89, 9.42], [-2.8, 3.78, 10.14], [-2.8, 1.89, 12.27], [-0.93, 3.78, 12.28], [-0.93, 1.89, 14.43], [-2.8, 3.78, 15.13], [2.8, 3.78, 16.88], [-2.81, 1.89, 17.56], [-2.78, 3.78, 19.74], [-0.96, 1.91, 19.71], [1.24, 2.98, 37.51], [2.5, 4.25, 35.38], [0.76, 4.75, 34.28], [1.25, 2.99, 33.02], [2.5, 4.25, 31.74], [0.76, 4.76, 30.65], [1.27, 3.02, 28.66], [0.76, 4.76, 26.66], [2.5, 4.25, 25.58], [1.24, 3.0, 24.3], [0.76, 4.74, 23.0], [2.52, 4.2, 21.92], [-1.0, 5.24, 37.51], [-3.47, 2.74, 35.38], [-5.21, 3.24, 34.28], [-0.99, 5.26, 33.02], [-3.47, 2.74, 31.74], [-5.21, 3.25, 30.65], [-0.97, 5.29, 28.66], [-5.21, 3.24, 26.66], [-3.47, 2.73, 25.59], [-0.99, 5.25, 24.32], [-5.23, 3.23, 23.04], [-3.49, 2.73, 22.05], [-1.74, 2.22, 37.51], [-0.49, 3.49, 35.38], [-2.23, 4.0, 34.28], [-1.73, 2.23, 33.02], [-0.48, 3.49, 31.74], [-2.22, 4.0, 30.65], [-1.71, 2.26, 28.66], [-2.23, 4.0, 26.66], [-0.49, 3.49, 25.58], [-1.72, 2.22, 24.3], [-2.23, 4.0, 23.06], [-0.54, 3.52, 21.91], [-6.97, 3.73, 37.51], [-5.71, 5.01, 35.38], [0.01, 1.73, 34.28], [-6.96, 3.75, 33.02], [-5.71, 5.01, 31.74], [0.02, 1.73, 30.65], [-6.94, 3.78, 28.66], [0.01, 1.73, 26.66], [-5.72, 5.0, 25.59], [-6.97, 3.74, 24.32], [-0.01, 1.74, 23.0], [-5.72, 4.98, 22.04], [-3.98, 4.49, 37.51], [-2.73, 5.76, 35.38], [-4.47, 6.27, 34.28], [-3.97, 4.5, 33.02], [-2.72, 5.76, 31.74], [-4.46, 6.27, 30.65], [-3.95, 4.53, 28.66], [-4.47, 6.27, 26.66], [-2.73, 5.76, 25.59], [-3.97, 4.51, 24.32], [-4.46, 6.26, 23.05], [-2.75, 5.74, 21.93]], "relaxed_positions_A": [[-4.67, 3.78, 7.45], [-2.8, 5.67, 7.29], [-0.93, 5.67, 9.42], [-6.53, 3.78, 10.14], [-2.8, 5.67, 12.27], [-4.67, 3.78, 12.28], [-0.93, 5.67, 14.43], [-6.53, 3.78, 15.13], [-0.93, 3.77, 16.89], [-2.8, 5.67, 17.7], [-6.6, 3.82, 19.84], [-0.9, 5.6, 19.84], [2.8, 3.78, 7.45], [0.93, 1.89, 7.29], [-4.67, 5.67, 9.42], [0.93, 3.78, 10.14], [0.93, 1.89, 12.27], [2.8, 3.78, 12.28], [-4.67, 5.67, 14.43], [0.93, 3.78, 15.13], [-4.67, 3.78, 16.91], [0.94, 1.88, 17.58], [0.95, 3.74, 19.74], [-4.68, 5.68, 19.77], [-0.94, 3.78, 7.45], [-2.8, 1.89, 7.29], [-0.93, 1.89, 9.42], [-2.8, 3.78, 10.14], [-2.8, 1.89, 12.27], [-0.93, 3.78, 12.28], [-0.93, 1.89, 14.43], [-2.8, 3.78, 15.13], [2.8, 3.78, 16.9], [-2.81, 1.9, 17.58], [-2.79, 3.77, 19.77], [-0.97, 1.91, 19.75], [1.24, 2.97, 37.56], [2.5, 4.24, 35.43], [0.76, 4.75, 34.34], [1.25, 2.99, 33.07], [2.5, 4.25, 31.79], [0.76, 4.75, 30.71], [1.27, 3.02, 28.71], [0.76, 4.75, 26.72], [2.5, 4.24, 25.63], [1.25, 3.0, 24.36], [0.76, 4.74, 23.06], [2.52, 4.21, 21.98], [-1.0, 5.24, 37.56], [-3.48, 2.73, 35.43], [-5.22, 3.24, 34.34], [-0.99, 5.25, 33.07], [-3.47, 2.73, 31.79], [-5.21, 3.24, 30.71], [-0.97, 5.28, 28.71], [-5.22, 3.24, 26.72], [-3.48, 2.73, 25.63], [-0.99, 5.24, 24.37], [-5.22, 3.23, 23.08], [-3.48, 2.74, 22.08], [-1.74, 2.21, 37.56], [-0.49, 3.49, 35.43], [-2.23, 3.99, 34.34], [-1.73, 2.23, 33.07], [-0.49, 3.49, 31.79], [-2.23, 4.0, 30.71], [-1.72, 2.26, 28.71], [-2.23, 4.0, 26.72], [-0.49, 3.49, 25.63], [-1.72, 2.22, 24.36], [-2.23, 4.01, 23.1], [-0.53, 3.52, 21.98], [-6.97, 3.73, 37.56], [-5.72, 5.0, 35.43], [0.01, 1.73, 34.34], [-6.96, 3.74, 33.07], [-5.71, 5.0, 31.79], [0.01, 1.73, 30.71], [-6.94, 3.77, 28.71], [0.01, 1.73, 26.72], [-5.72, 5.0, 25.63], [-6.97, 3.74, 24.37], [0.0, 1.73, 23.06], [-5.71, 4.99, 22.08], [-3.98, 4.48, 37.56], [-2.73, 5.76, 35.43], [-4.47, 6.26, 34.34], [-3.97, 4.5, 33.07], [-2.73, 5.76, 31.79], [-4.47, 6.27, 30.71], [-3.96, 4.53, 28.71], [-4.47, 6.26, 26.72], [-2.73, 5.76, 25.63], [-3.97, 4.5, 24.38], [-4.45, 6.27, 23.1], [-2.74, 5.75, 21.99]], "largest_force_eV_per_A": 0.008}, "run_times": ["structure search with the learned potential PET-MAD and D3 (96 atoms): 134 s on 16 vCPUs (AMD EPYC).", "r²SCAN+rVV10 relaxation of a slab in our DFT code, 7 runs (36 to 96 atoms): 31 to 431 s each on 16 vCPUs (AMD EPYC, Intel Xeon).", "r²SCAN+rVV10 single point of a slab in our DFT code, 7 runs (36 to 96 atoms): 29 to 231 s each on 16 vCPUs (AMD EPYC, Intel Xeon)."]}